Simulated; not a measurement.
{"formula": "Rb3La2BiTe6", "space_group": "C2/m", "property": "electric field gradients and quadrupole couplings", "method": {"name": "r²SCAN+rVV10", "program": "dft", "known_error": "In our tests on 74 crystals, 83 quadrupole couplings of various elements lay typically 10% from the measured ones, and within 25% four times in five, though small ones can be far off."}, "notes": ["The gradients are for atoms at rest. Vzz is the tensor's principal value of largest size. A coupling is the size of eQVzz/h, for the isotope's tabulated quadrupole moment Q (Stone, IAEA, INDC(NDS)-0833, 2021, and for Bi arXiv:2503.19488). A site's number counts its element's sites in the structure's order. The gradients are calculated with harder PAW data than usual, which can change the gradients at elements other than Bi by about a tenth.", "Spin–orbit coupling is left out, which can move the gradients at and beside Bi and Te. In our tests it moved some heavy elements' by next to nothing, and Bi's in Bi₂Se₃ by over half.", "The remaining notes are on the crystal's structure and ground state.", "Without spin–orbit coupling, the gap in r²SCAN+rVV10 of a compound of Pb, Bi or Po can be far wider than the real one, as it is in PbTe and Bi₂Te₃.", "With spin–orbit coupling a gap in r²SCAN+rVV10 is usually too narrow, so it needn't be nearer the real one than the gap without."], "values": {"sites": {"Rb1": {"Vzz_1e21_V_per_m2": -3.05, "asymmetry": 0.36, "isotope": "87Rb", "quadrupole_coupling_size_MHz": 9.85, "highest_NQR_line_MHz": 5.03}, "Rb2": {"Vzz_1e21_V_per_m2": -2.86, "asymmetry": 0.11, "isotope": "87Rb", "quadrupole_coupling_size_MHz": 9.22, "highest_NQR_line_MHz": 4.62}, "La": {"Vzz_1e21_V_per_m2": 2.51, "asymmetry": 0.0, "isotope": "139La", "quadrupole_coupling_size_MHz": 12.5, "highest_NQR_line_MHz": 2.68}, "Bi": {"Vzz_1e21_V_per_m2": -8.17, "asymmetry": 0.0, "Vzz_axis": "at 56° to its shortest bond (to Te)", "isotope": "209Bi", "quadrupole_coupling_size_MHz": 83.3, "highest_NQR_line_MHz": 13.9}, "Te1": {"Vzz_1e21_V_per_m2": 23.3, "asymmetry": 0.02}, "Te2": {"Vzz_1e21_V_per_m2": 23.2, "asymmetry": 0.02}}}, "structure": {"cell": {"a": 8.086, "b": 14.007, "c": 8.851, "beta": 107.75}, "sites": [["Rb", "2a", 0, 0, 0], ["Rb", "4g", 0, 0.332, 0], ["La", "4h", 0, 0.1665, 0.5], ["Bi", "2d", 0, 0.5, 0.5], ["Te", "4i", 0.2428, 0, 0.7089], ["Te", "8j", 0.2329, 0.3365, 0.7083]], "relaxed_in": "r²SCAN+rVV10", "starting_structure": "a calculated one from the Alexandria database"}, "ground_state": {"method": "r²SCAN+rVV10", "program": "dft", "energy_above_hull_meV_per_atom": 8, "magnetic_order": "none"}, "notes_on_the_results": {"notes": ["By Löwdin's projections, Bi's p orbital along the axis of Vzz holds 0.84 electrons, and the two across it 0.80 each on average. These counts move charge from anions to cations, so they compare only between sites with like neighbours, and to about 0.03 electron. In our tests an imbalance of under 0.2 electron followed the gradient poorly."]}, "run_times": {"this_property": ["r²SCAN+rVV10 single point with electric field gradients (12 atoms, 100 k-points, 800 eV cutoff): 59 s on 16 vCPUs (Intel Xeon).", "r²SCAN+rVV10 single point (12 atoms, 100 k-points): 26 s on 16 vCPUs (Intel Xeon).", "Together these used 23 vCPU-minutes."]}}